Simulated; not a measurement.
{"formula": "CrO3", "space_group": "P2_1/c", "property": "lattice thermal conductivity", "of": {"temperature_K": 600}, "method": {"name": "the phonons' Boltzmann equation with three-phonon, four-phonon and isotope scattering, and wave-like tunnelling between branches, on forces from r²SCAN+rVV10", "program": "The DFT code, phono3py 4.13 and FourPhonon 1.3, with our own scripts for the force constants", "known_error": "In our tests near 300 K, some in PBEsol, crystals that were too anharmonic for this method or had imaginary modes came out at 0.3 to 4 times the measured value."}, "notes": ["An element's sites are numbered in the order in which the structure lists them.", "Wavevectors q are in the reciprocal axes of the conventional cell.", "The remaining notes are on the crystal's structure and ground state.", "The gap in r²SCAN+rVV10 is typically 20 to 30% too narrow, by our tests."], "caution": "Some of these results are doubtful; see the notes after them.", "values": {"conductivity_W_per_m_K": null}, "structure": {"cell": {"a": 6.289, "b": 4.623, "c": 8.257, "beta": 107.9}, "sites": [["Cr", "4e", 0.1735, 0.0146, 0.2927], ["O", "4e", -0.0034, 0.2426, 0.6502], ["O", "4e", 0.3138, 0.1805, 0.4549], ["O", "4e", 0.3307, 0.6365, 0.7046]], "relaxed_in": "r²SCAN+rVV10", "starting_structure": "a calculated one from the Alexandria database"}, "ground_state": {"method": "r²SCAN+rVV10", "program": "dft", "energy_above_hull_meV_per_atom": 78, "magnetic_order": "none"}, "notes_on_the_results": {"notes": ["The conductivity isn't settled, since the calculation gives its phonons a mean width of 22.7% of their frequencies, counting none as over 100%, which is too wide for the method, whose limit is 8%. That width may be the method's error, since the crystal has stiff bonds, with phonons up to 1108 cm⁻¹, and where such bonds swing, as in a molecular ion, this method can overstate four-phonon scattering. Without four-phonon scattering, whose calculated rates are unsure once they are so high, the mean width would be 5.9%. The fitted force constants give no imaginary phonon.", "Much of the heat would pass by tunnelling between modes, which this method overestimates in a crystal of weakly bound layers, chains or molecules. The solution itself came to 0.90 W/(m K), as a mean over directions. That and the figures below may be far off, and count as no values. In our tests, crystals that were too anharmonic mostly came out at 0.4 to 0.9 times their measured conductivities, but CuI at 4 times. The force constants were fitted to the forces in 86 randomly displaced supercells, with Born charges found by perturbation theory with r²SCAN.", "By direction, the solution came to 0.79 W/(m K) along a, 1.18 along b and 0.71 along c, and its principal values are 0.70, 0.83 and 1.18. The lowest lies 15° from c. The lowest isn't settled, since much of it is tunnelling between modes, which this method overestimates across weakly bound layers or chains. The middle principal value, 0.83, may be too high, since 79% of it is tunnelling between modes, which this method overestimates across weakly bound chains or molecules.", "The heat capacity is 2.55 MJ/(m³ K). In displacements as large as classical thermal motion's, the cubic forces are 21% of the harmonic ones. The strongest bonds set that figure, which says little of a loosely held atom. Over all the modes, most of which carry little heat, the phonons' widths are on average 22.7% of their frequencies, and would be 5.9% without four-phonon scattering. Four-phonon collisions make 55% of the scattering of those that carry the heat.", "Half of the heat is carried by phonons below 656 cm⁻¹, and nine tenths below 781, in a spectrum that reaches 1108 and whose widest gap runs from 410 to 568. Half is carried by free paths of over 0.74 nm, in modes that hold 2.6% of the heat capacity. Half is carried by phonons that are faster than 2.7 km/s, and half by those that live longer than 0.16 ps. These medians follow whichever modes still carry the heat, so more scattering can raise them.", "By frequency, in steps of 100 cm⁻¹ from zero, the shares of the heat are 33, 3, 5, 4, 0, 3, 15, 32 and 6%, with 1% above 900. By branch, counted from the lowest at each wavevector, the first 6 carry 8, 10, 9, 2, 2 and 1%, and the other 42 together 69%.", "These are the 8 modes with the largest shares of the heat on this mesh of 539 wavevectors, each with its number of equivalent wavevectors, its frequency, speed and lifetime, and their joint share: branch 38 at q = (1/7, 1/11, 0), ×4, 716 cm⁻¹, 18 km/s, 0.21 ps, 2.6%; branch 38 at q = (1/7, 1/11, −1/7), ×4, 722 cm⁻¹, 18 km/s, 0.20 ps, 2.5%; branch 38 at q = (0, 1/11, 1/7), ×4, 762 cm⁻¹, 20 km/s, 0.12 ps, 1.8%; branch 2 at q = (0, 0, 1/7), ×2, 12 cm⁻¹, 2.4 km/s, 6.8 ps, 1.4%; branch 3 at q = (1/7, 0, 0), ×2, 24 cm⁻¹, 2.9 km/s, 3.0 ps, 1.2%; branch 38 at q = (1/7, 1/11, −2/7), ×4, 701 cm⁻¹, 13 km/s, 0.16 ps, 1.1%; branch 38 at q = (1/7, 1/11, 1/7), ×4, 691 cm⁻¹, 13 km/s, 0.15 ps, 1.1%; branch 3 at q = (0, 0, 1/7), ×2, 16 cm⁻¹, 3.1 km/s, 2.7 ps, 0.9%. The modes nearest Γ also stand for the longer waves that the mesh misses, so their shares, and those of the lowest frequencies, depend on the mesh. The four-phonon rates are sampled at random, so the lifetime and share of a mode that is scattered mostly that way can be far off.", "It would be 50% higher without four-phonon scattering, the same with one isotope of each element, and the same by relaxation times. Tunnelling between modes gives 68% of it, or 0.61 W/(m K), which is left out of the shares of the heat above. In grains of 100 nm, whose walls scatter every phonon, it is 0.90 W/(m K), or 100% as much. That includes 0.61 W/(m K) of tunnelling, which was calculated again with the walls' scattering added to the modes' widths. Of the heat in those grains, tunnelling aside, half is carried below 656 cm⁻¹ and nine tenths below 782, and the lowest three branches carry 26%. Tunnelling isn't calculated again for the mean values without four-phonon scattering and with one isotope of each element, but is held at 0.61 W/(m K).", "By the fitted force constants, the lowest optical mode at Γ is 40 cm⁻¹, moving the atoms mostly along b, with 53% of its kinetic energy on Cr and 47% on O (27% on O1 and 11% on O2); and the lowest mode of the waves that double the cell, at q = (0, 0, 1/2), is 30 cm⁻¹, with 53% of its kinetic energy on Cr and 47% on O (22% on O1 and 13% on O3). Under 40 cm⁻¹ the fit can be off by tens of cm⁻¹, and can hide a weak instability. A mode can be low because its atoms are heavy, so these shares needn't show which atom is held most loosely.", "At 600 K its phonons are strongly damped. Heat then also shifts their frequencies, which is left out, and can change the value by a third or more. The widths and the four-phonon share may be too high, and the conductivity too low, since the crystal has stiff bonds, with phonons up to 1108 cm⁻¹, and where such bonds swing, as in a molecular ion, this method can overstate four-phonon scattering.", "A separate calculation of its harmonic spectrum, by frozen waves, found no imaginary mode at its own wavevectors.", "The remaining notes are on the crystal's structure and ground state.", "Another structure of this formula, one from the Materials Project in space group Ama2, lies 36 meV per atom below the crystal."]}, "run_times": {"this_property": ["Drawing of randomly displaced supercells: 1 s on 4 vCPUs (AMD EPYC).", "r²SCAN+rVV10 single point, 90 runs: from 7 s (48 atoms, 8 k-points) to 35 s (48 atoms, 3×3×3 k-mesh) on 16 vCPUs, summing to 24 min.", "r²SCAN DFPT permittivity and Born charges with their ground state (16 atoms, 72 k-points, further k-points of its own for the field's response): 24 s on 16 vCPUs (Intel Xeon).", "phono3py and FourPhonon, phonon Boltzmann transport with three-phonon scattering and randomly sampled four-phonon processes, after a fit of force constants to given forces (16 atoms, 539 three-phonon q-points): 6.0 min on 16 vCPUs (AMD EPYC).", "Together these used 8.2 vCPU-hours."]}}